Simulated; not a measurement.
{"material": "amorphous B₄₅Si₃₉H₁₆ at 1.946 g/cm³", "nominal_atomic_percent": {"B": 45.0, "H": 16.0, "Si": 39.0}, "how_its_cells_were_made": "Learned potentials (NEPs) cooled 6 melts of about 113 atoms (starting temperature 2200 to 2600 K) at 4.9 to 20 K/ps, at the stated density. Of several coolings of each, the amorphous one of lowest energy was annealed by the learned potential PET-MAD. The amorphous ones were 6 from NEP89. VASP, in r²SCAN+rVV10 without spin, then relaxed each glass's atoms at 0 K. Springs hindered gas molecules from forming while it was hot. The density is an input. So fast a quench leaves far more dangling bonds than a real film has, and the composition may really crystallise or unmix.", "cell": "Number 6 of 6. One cell's values scatter about the glass's.", "atoms_in_the_cell": {"B": 50, "H": 18, "Si": 44}, "structure": {"method": "A learned potential's quench, last relaxed in r²SCAN+rVV10 by our DFT code.", "cubic_cell_side_angstrom": 11.526, "positions_angstrom": {"B": [[3.37, 2.97, 9.34], [7.93, 7.13, 1.74], [3.16, 10.6, 10.3], [9.74, 9.27, 9.26], [7.12, 6.18, 2.98], [8.97, 3.48, 2.45], [1.86, 10.99, 9.07], [4.22, 8.71, 5.72], [9.15, 7.45, 7.06], [10.24, 5.59, 0.61], [3.87, 2.01, 7.98], [3.81, 10.22, 2.6], [2.63, 9.04, 1.85], [9.45, 9.03, 6.31], [10.92, 5.47, 2.19], [0.36, 8.05, 7.62], [3.9, 0.51, 11.08], [2.67, 0.61, 7.71], [9.76, 6.88, 1.87], [11.15, 9.48, 6.68], [9.97, 5.89, 3.68], [8.72, 4.35, 0.81], [4.68, 1.57, 9.64], [0.55, 10.34, 3.42], [3.52, 10.53, 8.6], [10.6, 6.87, 7.85], [10.75, 7.8, 6.34], [4.22, 8.68, 1.75], [2.2, 2.39, 8.24], [8.24, 5.79, 4.26], [7.28, 5.4, 1.43], [8.59, 8.96, 7.89], [10.33, 3.99, 1.42], [10.97, 7.89, 9.23], [1.3, 1.05, 8.95], [1.03, 8.89, 2.58], [4.69, 11.19, 9.71], [1.52, 7.51, 3.59], [1.85, 2.41, 9.93], [10.49, 4.14, 3.17], [3.37, 2.1, 10.84], [9.03, 4.28, 4.04], [8.57, 6.09, 0.47], [9.83, 10.21, 7.7], [2.05, 0.64, 10.58], [2.0, 10.42, 2.57], [4.43, 0.47, 8.21], [8.64, 7.19, 3.31], [7.53, 4.44, 3.1], [9.26, 7.6, 8.82]], "H": [[1.62, 3.06, 7.45], [5.78, 2.0, 9.83], [3.7, 4.11, 9.36], [0.12, 1.09, 8.71], [8.35, 3.6, 11.48], [5.73, 10.63, 9.9], [1.25, 0.42, 11.44], [8.76, 2.3, 2.42], [8.99, 3.63, 5.04], [5.36, 0.39, 7.35], [4.44, 2.56, 7.07], [8.64, 4.95, 9.44], [1.51, 7.73, 7.5], [7.76, 0.32, 0.36], [10.83, 5.7, 7.92], [9.55, 11.36, 7.65], [1.03, 3.12, 10.42], [11.0, 3.16, 0.88]], "Si": [[7.73, 6.36, 6.14], [5.27, 7.79, 0.23], [0.35, 10.81, 5.36], [3.18, 8.84, 11.33], [4.14, 10.42, 4.69], [4.88, 4.57, 5.34], [2.32, 6.76, 10.65], [8.23, 11.0, 3.29], [7.7, 1.15, 4.94], [3.78, 6.7, 8.7], [11.02, 8.36, 1.23], [2.87, 5.4, 0.97], [8.21, 6.29, 9.96], [6.26, 3.04, 4.0], [0.17, 9.79, 8.66], [10.53, 0.09, 3.15], [2.41, 4.26, 4.32], [8.42, 8.94, 4.45], [6.61, 9.33, 7.48], [2.89, 5.6, 6.6], [2.9, 7.43, 5.07], [6.27, 4.96, 7.26], [0.76, 4.85, 5.99], [2.39, 1.92, 3.95], [5.89, 5.76, 9.45], [6.33, 8.22, 5.42], [4.68, 0.14, 1.45], [10.3, 1.2, 5.22], [7.35, 8.76, 0.67], [6.16, 11.14, 5.98], [1.32, 5.66, 2.63], [9.41, 9.31, 11.25], [2.45, 0.3, 5.71], [4.06, 3.42, 0.75], [3.52, 6.99, 2.61], [11.5, 6.9, 10.93], [0.04, 3.11, 4.59], [5.61, 5.23, 0.24], [6.97, 11.0, 1.32], [1.07, 0.66, 2.24], [5.38, 6.49, 4.04], [4.29, 8.86, 7.74], [4.49, 2.14, 2.67], [11.45, 6.7, 4.83]]}}, "density": {"method": "It's an input.", "g_per_cm3": 1.95}, "pressure": {"method": "The static pressure at that density, in r²SCAN+rVV10 by our DFT code.", "known_error": "It was within 1.5 GPa of VASP's in 19 films. It depends on the quench, and isn't a prediction of a deposited film's stress.", "gpa": -2.4}, "thermal_conductivity": {"method": "Calculated by the harmonic theory of Allen and Feldman, in r²SCAN+rVV10 without spin, by our plane-wave PAW DFT code. That relaxed the cell's atoms again at its volume, to 0.003 eV/Å, and found its force constants by perturbation theory, at 500 eV and the k-point (¼, ¼, ¼). They were interpolated to 4×4×4 wavevectors. The long-ranged forces of the Born charges are left out in this cell, where the filled and empty levels at that k-point, which may be a defect's, lie within 0.5 eV, and the levels there are smeared by 0.05 eV. A mode's diffusivity sums its couplings to the others by the heat flux, and we gave that sum's delta function a Gaussian's standard deviation of 1.5 meV, which is four spacings of the lower half of the modes. The modes have Bose–Einstein statistics, and the structure is frozen at every temperature. Anharmonicity, the long free paths of sound waves, any electrons' heat and a film's interfaces are left out.", "known_error": "It failed its check, and can read far too low. For 17 films of silicon nitride, silicon and carbon at room temperature, it gave a median 0.7 of the measured value, and 0.4 to 1.0 for eight in ten. It told them apart no better than one constant does. Hydrogenated silicon came out at a third of the measured value, and a bulk diamond-like carbon at under a tenth. Three carbon films read 0.8 to 1.5 at room temperature, and 0.4 to 0.9 at 100 K.", "cautions": ["Some of these results are doubtful; see the notes after them."], "at_300_k_w_per_m_k": 0.547, "along_x_y_and_z_at_300_k_w_per_m_k": [0.597, 0.416, 0.627], "by_temperature_w_per_m_k": {"100 K": 0.313, "150 K": 0.419, "200 K": 0.482, "250 K": 0.521, "300 K": 0.547, "400 K": 0.576, "500 K": 0.591, "600 K": 0.6}, "notes_on_the_results": {"cautions": ["In this cell, halving or doubling the Gaussian changes the value at 100 K by 12%."]}}, "run_times": ["r²SCAN+rVV10 relaxation, perturbation theory and Allen–Feldman sums in our DFT code (112 atoms): 538 s on 16 vCPUs (AMD EPYC)."]}